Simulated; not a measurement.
{"formula": "Ta4NiP", "space_group": "P4/mcc", "property": "Bader charges", "method": {"name": "r²SCAN, with Bader's analysis of the density", "program": "our DFT code", "known_error": "In our tests on over 100 crystals, our DFT code's and VASP's mean charges of an element differed by 0.01 e in the median, and by about 0.3 e at most, in perchlorates, where our DFT code's match a calculation with all the electrons."}, "notes": ["A Bader charge is not an oxidation state: in a salt it's usually smaller, and in an alloy it also counts how the atoms share the space.", "Our own script averages the atoms' charges, and gives any maximum of the density on a bond between two like atoms of a non-metal or metalloid to those atoms.", "Electrons between the atoms, as in an electride, count as an atom's unless the density has a maximum there.", "The values leave out spin–orbit coupling.", "The remaining notes are on the crystal's structure and ground state.", "A real form can lie above another if it is made at high pressure or temperature. DFT can also misrank two forms, as r²SCAN puts rutile above anatase, and hcp Co above bcc."], "caution": "The crystal's structure or ground state is in some doubt; see the notes after the results.", "structure": {"cell": {"a": 6.13, "c": 4.923}, "sites": [["Ta", "8m", 0.1612, 0.3365, 0], ["Ni", "2a", 0, 0, 0.25], ["P", "2c", 0.5, 0.5, 0.25]], "relaxed_in": "r²SCAN", "starting_structure": "a calculated one from the Materials Project"}, "values": {"mean_charges_e": {"Ta": 0.7, "Ni": -1.3, "P": -1.49}, "mean_basin_volumes_Å3": {"Ta": 15.7, "Ni": 13.9, "P": 15.8}}, "ground_state": {"method": "r²SCAN", "program": "our DFT code", "energy_above_hull_meV_per_atom": 129, "magnetic_order": "none"}, "notes_on_the_results": {"notes": ["The remaining notes are on the crystal's structure and ground state.", "The crystal lies 129 meV per atom above another structure of this formula, one from our own calculations in space group P4/nbm."]}, "run_times": {"this_property": ["Our DFT code, r²SCAN single point with Bader charges (12 atoms, 448 k-points): 35 s on 4 vCPUs (AMD EPYC)."]}}